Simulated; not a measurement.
{"formula": "Bi9Si6O26", "space_group": "P1", "property": "effective masses", "method": {"name": "r²SCAN without spin–orbit coupling or phonons, as the bare bands' conductivity masses, averaged over each edge's carriers at 300 K", "program": "The DFT code and BoltzTraP2 26.3.1", "known_error": "We have no test on magnets or on bands as narrow as its electrons' and holes', whose masses depend strongly on the functional, and whose real carriers often hop as small polarons."}, "notes": ["A carrier's mass is the harmonic mean over directions.", "The distance to the next band is the least at one k-point, among the states within 0.1 eV of the edge.", "A density-of-states mass is that of one band with both spins which would hold as many carriers.", "The moments are held in their order, which a real crystal may have lost at 300 K. Another order, even of nearly the same energy, can halve or double a heavy mass.", "Coordinates of k are in the reciprocal axes of the conventional cell.", "The remaining notes are on the crystal's structure and ground state.", "Where the moments lie on non-metals, the gap in r²SCAN can be far narrower than a hybrid functional's.", "r²SCAN can choose the wrong magnetic order, or give one to a crystal that really has none."], "caution": "Some of these results are doubtful; see the notes after them.", "structure": {"cell": {"a": 7.26, "b": 9.574, "c": 9.589, "alpha": 60.84, "beta": 89.55, "gamma": 89.45}, "sites": [["Bi", "1a", 0, 0, 0], ["Bi", "1a", 0.0021, 0.4559, 0.7527], ["Bi", "1a", 0.1816, 0.8718, 0.6765], ["Bi", "1a", 0.475, 0.9648, 0.2284], ["Bi", "1a", 0.4817, 0.4635, 0.9967], ["Bi", "1a", 0.4876, 0.2439, 0.7264], ["Bi", "1a", 0.6657, 0.8974, 0.6462], ["Bi", "1a", 0.7484, 0.5526, 0.3221], ["Bi", "1a", 0.9933, 0.2293, 0.2239], ["Si", "1a", 0.4393, 0.243, 0.3638], ["Si", "1a", 0.4446, 0.6041, 0.583], ["Si", "1a", 0.4477, 0.8232, 0.01], ["Si", "1a", 0.939, 0.6282, 0.961], ["Si", "1a", 0.9406, 0.843, 0.3883], ["Si", "1a", 0.945, 0.1964, 0.6075], ["O", "1a", 0.0014, 0.0908, 0.5199], ["O", "1a", 0.0021, 0.7541, 0.5763], ["O", "1a", 0.0406, 0.2407, 0.9873], ["O", "1a", 0.0864, 0.9861, 0.2818], ["O", "1a", 0.0921, 0.1525, 0.7523], ["O", "1a", 0.1125, 0.5698, 0.888], ["O", "1a", 0.2729, 0.2858, 0.2342], ["O", "1a", 0.2781, 0.912, 0.0535], ["O", "1a", 0.2853, 0.4678, 0.6785], ["O", "1a", 0.4166, 0.7197, 0.3957], ["O", "1a", 0.4293, 0.3281, 0.4737], ["O", "1a", 0.4319, 0.6344, 0.0761], ["O", "1a", 0.447, 0.0479, 0.4791], ["O", "1a", 0.4578, 0.7092, 0.6764], ["O", "1a", 0.4606, 0.9173, 0.8146], ["O", "1a", 0.5649, 0.2153, 0.956], ["O", "1a", 0.6136, 0.3153, 0.2379], ["O", "1a", 0.6193, 0.8575, 0.0993], ["O", "1a", 0.6227, 0.4837, 0.6161], ["O", "1a", 0.7397, 0.9277, 0.3769], ["O", "1a", 0.7408, 0.1328, 0.6862], ["O", "1a", 0.7539, 0.5849, 0.8935], ["O", "1a", 0.9361, 0.7243, 0.3154], ["O", "1a", 0.9395, 0.5388, 0.1516], ["O", "1a", 0.9429, 0.3846, 0.4883], ["O", "1a", 0.9662, 0.8231, 0.873]], "relaxed_in": "r²SCAN", "starting_structure": "a calculated one from the Materials Project"}, "values": {"electron_mass_mₑ": 5.8, "electron_masses_by_direction_mₑ": {"at 3° from c": 2.4, "at 7° from the normal to the ac plane": 18, "at 6° from a": 19}, "electron_density_of_states_mass_mₑ": 3.4, "effective_density_of_conduction_states_at_300_K_per_cm3": 1.6e+20, "conduction_bottom_at": "Γ", "distance_to_the_next_conduction_band_of_its_spin_eV": 2.87, "distance_to_the_conduction_bottom_of_the_other_spin_eV": 2.94, "hole_mass_mₑ": 4.7, "hole_masses_by_direction_mₑ": {"at 20° from the normal to the ac plane": 2.9, "at 11° from [011]": 4.8, "at 2° from the normal to the bc plane": 12}, "hole_density_of_states_mass_mₑ": 5.8, "effective_density_of_valence_states_at_300_K_per_cm3": 3.5e+20, "valence_top_at": "zone-boundary point k = (0.5, 0.5, 0)", "distance_to_the_next_valence_band_of_its_spin_eV": 0.03, "distance_to_the_valence_top_of_the_other_spin_eV": 0.01}, "ground_state": {"method": "r²SCAN", "program": "dft", "energy_above_hull_meV_per_atom": 82, "magnetic_order": "ferromagnetic", "kind_of_order_is_decided_in_this_method": false}, "notes_on_the_results": {"notes": ["HSE06 puts the valence top at zone-boundary point k = (0.5, 0, 0.5), so the holes' masses may differ from these.", "The gap of these bands, 0.96 eV, is well under HSE06's, 1.92, so their edges may be other states than the real ones, or have other shapes.", "The remaining notes are on the crystal's structure and ground state.", "The crystal's relaxation began in space group P3 with 41 atoms in the primitive cell, and didn't keep that symmetry.", "The magnetic order is undecided, since the lowest states are too close to rank with confidence.", "The gap depends on the order: in r²SCAN and on the same k-points, another state, with opposed spins and no net moment, has a gap that is 0.05 eV wider."]}, "run_times": {"this_property": ["r²SCAN single point with band energies, 5 runs (41 atoms, 72 k-points, spin-polarised): from 2.8 min (bands at 61 k-points) to 12 min (bands at 320 k-points) on 16 vCPUs, summing to 34 min.", "BoltzTraP2, band interpolation and Boltzmann transport (41 atoms, 11 bands, 360 irreducible k-points): 6 s on 4 vCPUs (AMD EPYC).", "Together these used 9.1 vCPU-hours."]}}